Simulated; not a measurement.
{"formula": "TiSn9O20", "space_group": "C2/m", "property": "point defect", "of": {"defect": "Al on Ti's site"}, "method": {"name": "DD-RSH-CAM supercell at one k-point, with the atoms held where r²SCAN left them after a search in PBEsol, and corrected for its size", "program": "VASP 6.6.1, with our DFT code for the band gap and the permittivities, and pydefect 0.10.1 for the correction", "known_error": "Four deep acceptors' levels were 0.4 to 1.2 eV deeper than measured."}, "notes": ["Charges from +1 to −1 were calculated, in a supercell of 90 atoms whose images lie 10.0 Å apart. There, at one mean-value k-point, away from Γ, VASP relaxed eight defect structures with PBEsol, and then, with r²SCAN, the best at each charge that the defect held. A relaxation stops, often at its first step in the second functional, once it is predicted to gain under 4 meV more in the first or 8 meV in the second, and that gain is counted. One that runs out of steps may have up to 50 meV left. The size correction (after Kumagai and Oba) uses a static permittivity of 12.7 to 17.0 by axis.", "VASP then ran DD-RSH-CAM on three of the defect's structures and on the perfect cell, with the atoms held. Those are the states that were stable in r²SCAN or might become so, and the hybrid hasn't tested any other charge. The valence-band top is the perfect cell's highest level, moved by r²SCAN's step from its k-point to the true top, and the gap of 4.5 eV is DD-RSH-CAM's by our DFT code. These values leave out spin–orbit coupling, which hardly changes the ground state's gap. DD-RSH-CAM's share of exact exchange falls from 100% at short range to 23% at long range, which is the inverse of the crystal's electronic permittivity, and is half way between at 0.3 Å. Where a band edge is made of d levels whose shell isn't full, DD-RSH-CAM's gap can be far too wide: by 1 to 3 eV in the monoxides from MnO to NiO (Liu et al., 2020, J. Phys.: Condens. Matter 32, 015502). In our tests it is 0.7 eV too wide in TiO₂, whose shell is empty, and in LiCoO₂, whose cobalt has no moment, it is 6.5 eV where HSE06 gives 4.2.", "But for a few atoms, the crystal's cell is nearly 5 copies of a smaller one. The smaller cell's bands and phonon branches are folded into this one's zone, so a gap may be direct, or a state or mode lie at Γ, only by that folding.", "Only the nearest neighbours are listed, so longer bonds may be left out.", "The remaining notes are on the crystal's structure and ground state.", "The gap in r²SCAN is typically 20 to 30% too narrow, by our tests."], "caution": "Some of these results are doubtful; see the notes after them.", "structure": {"cell": {"a": 14.379, "b": 6.705, "c": 7.425, "beta": 92.48}, "sites": [["Ti", "2a", 0, 0, 0], ["Sn", "2c", 0, 0, 0.5], ["Sn", "4i", 0.1976, 0, 0.1988], ["Sn", "4i", 0.1994, 0, 0.7015], ["Sn", "4i", 0.3992, 0, 0.4013], ["Sn", "4i", 0.4012, 0, 0.9022], ["O", "4g", 0, 0.2987, 0], ["O", "4i", 0.0565, 0, 0.2469], ["O", "4i", 0.1329, 0, 0.9428], ["O", "4i", 0.2599, 0, 0.4554], ["O", "4i", 0.338, 0, 0.1451], ["O", "4i", 0.4618, 0, 0.6567], ["O", "8j", 0.1009, 0.1946, 0.5952], ["O", "8j", 0.1999, 0.3056, 0.1976]], "relaxed_in": "r²SCAN", "starting_structure": "a calculated one from the Materials Project"}, "values": {"host_band_gap_eV": 4.47, "stable_charges": [0, -1], "further_charges_may_be_stable": true, "transition_levels": [{"charges": "0/-1", "above_valence_band_eV": 1.86, "below_conduction_band_eV": 2.61}]}, "ground_state": {"method": "r²SCAN", "program": "our DFT code", "energy_above_hull_meV_per_atom": 11, "magnetic_order": "none"}, "notes_on_the_results": {"notes": ["As the Fermi level rises through the gap, the defect's charge goes from 0 to −1. (0/−1) lies 1.86 eV above the valence-band top and 2.61 eV below the conduction-band bottom. No positive state was found to be stable in the gap (but no starting structure put a second hole into the first one's distortion).", "Counting from the valence-band top, the study from r²SCAN's energies, in HSE06's gap of 3.3 eV, has (0/−1) at 0.92 eV. That puts (0/−1) 2.35 eV below HSE06's conduction-band bottom. That study's energy at a charge of 0 isn't plain r²SCAN's, whose self-interaction tends to spread a carrier. The trapped hole's energy is taken from its orbital, as calculated in the same structure without that carrier.", "At a charge of −1, it has 6 O at 1.94 to 1.98 Å, where Ti had 6 O at 1.97 to 2.00 Å. At a charge of 0, with one unpaired electron and 84% of the atoms' spin on one O, it has 6 O at 1.87 to 2.07 Å, where Ti had 6 O at 1.97 to 2.00 Å.", "At a charge of 0, DD-RSH-CAM leaves a force of 0.8 eV/Å, net of any in the perfect cell, on an atom, so that state might gain up to some tenths of an eV by relaxing. With self-interaction taken out, the study in r²SCAN traps a hole 0.92 eV from the valence-band top, at a charge of 0. Methods can differ by half an eV or more on such a carrier, even on one structure."]}, "run_times": {"this_property": ["Our DFT code, r²SCAN DFPT permittivity and Born charges with their ground state (30 atoms, 48 k-points, further k-points of its own for the field's response): 94 s on 16 vCPUs (AMD EPYC).", "Our DFT code, RPA@r²SCAN dielectric matrix at one q-point with its ground state (30 atoms, 4 k-points, 1,492 empty bands, 150 eV screening cutoff): 86 s on 16 vCPUs (Intel Xeon).", "Our DFT code, DD-RSH-CAM single point (30 atoms, 36 k-points): 3.3 min on 16 vCPUs (Intel Xeon).", "Our DFT code, r²SCAN single point (30 atoms, 36 k-points): 18 s on 4 vCPUs (Intel Xeon).", "Our DFT code, HSE06 single point (30 atoms, 36 k-points): 89 s on 16 vCPUs (AMD EPYC).", "Our DFT code, r²SCAN single point with band energies (30 atoms, 50 k-points, bands at 4 k-points): 29 s on 4 vCPUs (Intel Xeon Platinum 8488C).", "Our DFT code, r²SCAN DFPT Γ-point phonons, permittivity and Born charges with their ground state (30 atoms, 48 k-points, further k-points of its own for the field's response): 3.4 min on 16 vCPUs (AMD EPYC).", "pydefect, finite-size charge corrections, 16 runs: 2 to 5 s each on 4 vCPUs, summing to 41 s.", "Its runs, timed or not, include those on the perfect crystal, and the semilocal search for the defect's structures."]}}